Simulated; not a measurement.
{"formula": "SiAs", "space_group": "C2/m", "property": "surface energy and band edges", "of": {"face": "(2 0 -1)", "termination": "As, with 2 As at 0.64 Å beneath it as cut"}, "method": {"name": "r²SCAN+rVV10 on a slab, with HSE06 for the band edges that are marked so", "program": "dft", "known_error": "In our tests on ten faces, ionisation energies were on average 0.4 eV off in HSE06 and 0.8 in r²SCAN, and up to 1.1 and 1.7 too low (MgO), and seven faces' affinities 0.3 and 0.4 eV off on average, and up to 0.9 and 1.2; the surface energy is untested."}, "notes": ["Layers, chains or molecules can stay where the learned potential left them, with forces under the limit, so the outer atoms' moves are unsure.", "The cut breaks no bond between nearest neighbours.", "The slab is bare and stoichiometric. A learned potential (PET-OMat) chose its cut and starting positions, from which r²SCAN+rVV10 relaxed it, with its middle held. A reconstruction may have been missed.", "The remaining notes are on the crystal's structure and ground state.", "The gap in r²SCAN+rVV10 is typically 20 to 30% too narrow, by our tests."], "structure": {"cell": {"a": 16.235, "b": 3.67, "c": 9.63, "beta": 107.04}, "sites": [["Si", "4i", 0.0665, 0, 0.0901], ["Si", "4i", 0.2629, 0, 0.7063], ["Si", "4i", 0.368, 0, 0.5853], ["As", "4i", 0.0383, 0, 0.322], ["As", "4i", 0.3342, 0, 0.3282], ["As", "4i", 0.3496, 0, 0.9524]], "relaxed_in": "r²SCAN+rVV10", "starting_structure": "a calculated one from the Open Quantum Materials Database", "slab": {"atoms": 36, "thickness_A": 21.1, "surface_cell": {"a": 3.67, "b": 10.78, "gamma": 80.2}}}, "values": {"surface_energy_J_per_m2": 0.14, "cleavage_energy_meV_per_A2": 17.7, "ionisation_energy_eV": 5.05, "electron_affinity_eV": 3.89, "ionisation_energy_hse06_eV": 5.21, "electron_affinity_hse06_eV": 3.68, "gap_at_face_eV": 1.16, "tensile_surface_stress_averaged_over_directions_N_per_m": 0.2, "outer_atoms_move_out_from_slab_middle_A": {"As": 0.0}}, "ground_state": {"method": "r²SCAN+rVV10", "program": "dft", "energy_above_hull_meV_per_atom": 0, "magnetic_order": "none"}, "run_times": {"this_property": ["The learned potential PET-OMat, first guess at the structure, which DFT may not use (12 atoms): 10 s on 4 vCPUs (AMD EPYC).", "The learned potential PET-OMat, screening and relaxations of candidate slabs (at most 128 atoms, 14 faces): 4.2 min on 16 vCPUs (AMD EPYC).", "r²SCAN+rVV10 relaxation in a fixed cell, 2 runs (10 k-points, cell with vacuum): 12 s (24 atoms, 4 steps) and 20 s (36 atoms, 2 steps) on 16 vCPUs (AMD EPYC).", "r²SCAN+rVV10 single point, 3 runs (cell with vacuum): from 10 s (24 atoms, 8 k-points) to 16 s (36 atoms, 12 k-points) on 16 vCPUs (AMD EPYC), summing to 37 s.", "r²SCAN+rVV10 single point (12 atoms, 48 k-points): 12 s on 4 vCPUs (AMD EPYC).", "r²SCAN+rVV10 single point with band energies (36 atoms, 12 k-points, bands at 26 k-points, cell with vacuum): 23 s on 16 vCPUs (AMD EPYC).", "r²SCAN+rVV10 single point with band energies, 2 runs (12 atoms, bands at 1 k-point): 8 s (36 k-points) and 11 s (60 k-points) on 4 vCPUs (AMD EPYC).", "HSE06 single point with band energies (12 atoms, 60 k-points, bands at 4 k-points): 25 s on 16 vCPUs (AMD EPYC).", "HSE06 single point (24 atoms, 8 k-points, cell with vacuum): 42 s on 16 vCPUs (AMD EPYC).", "Together these used 1.9 vCPU-hours."]}}